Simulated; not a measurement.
{"formula": "Cu3Si", "space_group": "Pmmn", "property": "electron–phonon coupling and superconductivity", "method": {"name": "Harmonic phonons and their coupling to the electrons by linear response in r²SCAN, without spin–orbit coupling, and then the isotropic Eliashberg equations, with an assumed μ* of 0.13, the conventional value (arXiv:cond-mat/9604124), which we take at the phonons' root mean square energy", "program": "dft", "known_error": "In our tests on 39 superconductors it gave 0.3 to 5.5 times the measured transition temperature, and typically 1.3 times, on 20 its λ was typically 1.5 times the value inferred from experiment, and a few metals that hardly superconduct, or don't, got transitions of up to 12 K."}, "notes": ["The mesh of phonons stands for a supercell 12 Å wide. The electrons' smearing of 0.4 eV, with which the phonons were calculated, can hide a weak charge-density wave. For the sums over the Fermi surface, the phonons and their coupling were interpolated onto a much denser mesh.", "A transition temperature of zero means that none was found down to 0.1 K."], "caution": "Some of these results are doubtful; see the notes after them.", "structure": {"origin_choice": 2, "cell": {"a": 4.083, "b": 5.134, "c": 4.44}, "sites": [["Cu", "2a", 0.25, 0.25, 0.1528], ["Cu", "4e", 0.25, 0.0008, 0.666], ["Si", "2b", 0.25, 0.75, 0.1816]], "relaxed_in": "r²SCAN", "starting_structure": "a calculated one from the Alexandria database"}, "values": {"electron_phonon_coupling_lambda": 0.26, "lambda_by_the_element_that_moves": {"Cu": 0.19, "Si": 0.07}, "three_lowest_branches_share_of_lambda_percent": 23, "most_strongly_coupled_share_of_the_zone_that_gives_half_of_lambda_percent": 42, "superconducting_temperature_K": 0.0, "superconducting_temperature_at_other_mu_star_K": {"0.10": 0, "0.16": 0}, "superconducting_temperature_anisotropic_K": 0.0, "sommerfeld_coefficient_with_phonon_enhancement_mJ_per_K2_per_mol_of_formula_units": 3.0, "states_of_both_spins_at_fermi_level_per_eV_per_atom": 0.25, "plasma_energy_eV": 7.2, "root_mean_square_fermi_speed_1e6_m_per_s": 0.96, "coupling_weighted_logarithmic_mean_phonon_energy_meV": 19, "coupling_weighted_root_mean_square_phonon_energy_meV": 24, "lambda_times_mean_square_phonon_energy_meV2": 150, "phonon_energy_below_which_half_of_lambda_lies_meV": 20, "highest_phonon_energy_meV": 40}, "ground_state": {"method": "r²SCAN", "program": "dft", "energy_above_hull_meV_per_atom": 12, "magnetic_order": "none"}, "notes_on_the_results": {"notes": ["With an eighth of the points on the mesh for the Fermi surface, λ comes out within 1%. The full mesh's density of states is within 3% of the converged one. The phonons' own mesh wasn't refined. The phonons were calculated directly at none of the wavevectors that would double the primitive cell, so an instability there could be missed."]}, "run_times": {"this_property": ["r²SCAN single point, 2 runs (8 atoms): 6 s (96 k-points) and 18 s (896 k-points) on 4 vCPUs (AMD EPYC).", "r²SCAN relaxation (8 atoms, 420 k-points, 5 steps): 7 s on 16 vCPUs (AMD EPYC).", "r²SCAN DFPT electron–phonon coupling with its ground state, Boltzmann resistivity and Eliashberg equations (8 atoms, 9×9×9 k-mesh, 3×3×3 q-mesh, 20×20×20 fine k- and q-mesh): 4.0 h on 60 vCPUs (Intel Xeon).", "Together these used 238 vCPU-hours."]}}